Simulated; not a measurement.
{"series": "Ions by the loss of Br from CClBrIₙ, in the gas", "what_changes": "the number of I ligands, n", "about": "These values are gathered from the members' own records, and the series may have further members that aren't given here. A pair of members is compared in the methods that have both. The methods disagree on it if two put it in opposite orders, each by more than any stated margin, and it's otherwise too close to tell if one is within that margin. Signs are counted likewise. A percentage is null where the mean size is within the margin. Agreement between methods doesn't show that they're right.", "quantities": [{"quantity": "the threshold at 0 K of dissociative attachment, with the electron on what is lost, in eV", "methods_and_checks": ["A threshold is the least energy that an electron has to bring for the parts at rest, with no barrier or resonance calculated, and a negative one means that the step gives out energy. Single points in PySCF, in a triple-zeta basis with diffuse functions (quadruple zeta for CCSD(T)), on ωB97X-D3(BJ) structures, with a shared spin–orbit shift and, unless the value is vertical, zero-point energy. A member may never have been made. Each ion has the lowest form that any start reached. Other isomers weren't searched for, and may lie lower. Thresholds of attachment aren't checked against measurements."], "members": [{"member": "e⁻ + CClBr → CCl + Br⁻", "ωB97M-V": -0.67, "PBE0-D3(BJ)": -0.58, "r²SCAN-D4": -0.62, "B2GP-PLYP-D3(BJ)": -0.7, "CCSD(T)": -0.68}, {"member": "e⁻ + CClBrI → CClI + Br⁻", "ωB97M-V": -0.93, "PBE0-D3(BJ)": -0.68, "r²SCAN-D4": -0.81, "B2GP-PLYP-D3(BJ)": -0.82, "CCSD(T)": -1.0}, {"member": "e⁻ + CClBrI2 → CClI2 + Br⁻", "ωB97M-V": -1.07, "PBE0-D3(BJ)": -1.16, "r²SCAN-D4": -1.31, "B2GP-PLYP-D3(BJ)": -1.03, "CCSD(T)": -1.07}], "agreement": {"margin": 0.05, "all methods": {"on_each_member's_sign": {"agree": 3, "disagree": 0}, "on_each_pair's_order": {"agree": 3, "disagree": 0}}, "PBE0-D3(BJ) against ωB97M-V": {"on_each_member's_sign": {"agree": 3, "disagree": 0}, "on_each_pair's_order": {"agree": 3, "disagree": 0}, "mean_difference": 0.0833, "mean_absolute_difference_as_percent_of_the_mean_size": 16.1, "mean_absolute_difference_in_changes_between_members_as_percent_of_their_mean_size": 85.0}, "r²SCAN-D4 against ωB97M-V": {"on_each_member's_sign": {"agree": 3, "disagree": 0}, "on_each_pair's_order": {"agree": 3, "disagree": 0}, "mean_difference": -0.0233, "mean_absolute_difference_as_percent_of_the_mean_size": 15.4, "mean_absolute_difference_in_changes_between_members_as_percent_of_their_mean_size": 90.0}, "B2GP-PLYP-D3(BJ) against ωB97M-V": {"on_each_member's_sign": {"agree": 3, "disagree": 0}, "on_each_pair's_order": {"agree": 3, "disagree": 0}, "mean_difference": 0.04, "mean_absolute_difference_as_percent_of_the_mean_size": 6.7, "mean_absolute_difference_in_changes_between_members_as_percent_of_their_mean_size": 35.0}, "CCSD(T) against ωB97M-V": {"on_each_member's_sign": {"agree": 3, "disagree": 0}, "on_each_pair's_order": {"agree": 3, "disagree": 0}, "mean_difference": -0.0267, "mean_absolute_difference_as_percent_of_the_mean_size": 3.0, "mean_absolute_difference_in_changes_between_members_as_percent_of_their_mean_size": 17.5}}}, {"quantity": "the threshold at 0 K of dissociative ionisation, in eV", "methods_and_checks": ["A threshold is the least energy that an electron has to bring for the parts at rest, with no barrier or resonance calculated, and a negative one means that the step gives out energy. Single points in PySCF, in a triple-zeta basis with diffuse functions (quadruple zeta for CCSD(T)), on ωB97X-D3(BJ) structures, with a shared spin–orbit shift and, unless the value is vertical, zero-point energy. A member may never have been made. Each ion has the lowest form that any start reached. Other isomers weren't searched for, and may lie lower. The check that follows covers only the members that are marked as within it. On 16 measured thresholds of dissociative ionisation (of halomethanes, three hydrides and three carbonyls), ωB97M-V is off by a mean of 0.25 eV (2.1%), which passes the limit of 3% that was set beforehand, as do its trends."], "members": [{"member": "e⁻ + CClBr → CCl⁺ + Br + 2 e⁻", "note": "It's within the check.", "ωB97M-V": 11.35, "PBE0-D3(BJ)": 11.75, "r²SCAN-D4": 11.81, "B2GP-PLYP-D3(BJ)": 11.43, "CCSD(T)": 11.37}, {"member": "e⁻ + CClBrI → CClI⁺ + Br + 2 e⁻", "ωB97M-V": 10.9, "PBE0-D3(BJ)": 10.99, "r²SCAN-D4": 10.89, "B2GP-PLYP-D3(BJ)": 10.85, "CCSD(T)": 10.87}, {"member": "e⁻ + CClBrI2 → CClI2⁺ + Br + 2 e⁻", "note": "It's within the check.", "ωB97M-V": 9.8, "PBE0-D3(BJ)": 9.75, "r²SCAN-D4": 9.61, "B2GP-PLYP-D3(BJ)": 9.73, "CCSD(T)": 9.8}], "agreement": {"margin": 0.05, "all methods": {"on_each_member's_sign": {"agree": 3, "disagree": 0}, "on_each_pair's_order": {"agree": 3, "disagree": 0}}, "PBE0-D3(BJ) against ωB97M-V": {"on_each_member's_sign": {"agree": 3, "disagree": 0}, "on_each_pair's_order": {"agree": 3, "disagree": 0}, "mean_difference": 0.147, "mean_absolute_difference_as_percent_of_the_mean_size": 1.7, "mean_absolute_difference_in_changes_between_members_as_percent_of_their_mean_size": 29.0}, "r²SCAN-D4 against ωB97M-V": {"on_each_member's_sign": {"agree": 3, "disagree": 0}, "on_each_pair's_order": {"agree": 3, "disagree": 0}, "mean_difference": 0.0867, "mean_absolute_difference_as_percent_of_the_mean_size": 2.1, "mean_absolute_difference_in_changes_between_members_as_percent_of_their_mean_size": 41.9}, "B2GP-PLYP-D3(BJ) against ωB97M-V": {"on_each_member's_sign": {"agree": 3, "disagree": 0}, "on_each_pair's_order": {"agree": 3, "disagree": 0}, "mean_difference": -0.0133, "mean_absolute_difference_as_percent_of_the_mean_size": 0.6, "mean_absolute_difference_in_changes_between_members_as_percent_of_their_mean_size": 9.7}, "CCSD(T) against ωB97M-V": {"on_each_member's_sign": {"agree": 3, "disagree": 0}, "on_each_pair's_order": {"agree": 3, "disagree": 0}, "mean_difference": -0.00333, "mean_absolute_difference_as_percent_of_the_mean_size": 0.2, "mean_absolute_difference_in_changes_between_members_as_percent_of_their_mean_size": 3.2}}}, {"quantity": "the threshold at 0 K of dissociative attachment, with the electron on what remains, in eV", "methods_and_checks": ["A threshold is the least energy that an electron has to bring for the parts at rest, with no barrier or resonance calculated, and a negative one means that the step gives out energy. Single points in PySCF, in a triple-zeta basis with diffuse functions (quadruple zeta for CCSD(T)), on ωB97X-D3(BJ) structures, with a shared spin–orbit shift and, unless the value is vertical, zero-point energy. A member may never have been made. Each ion has the lowest form that any start reached. Other isomers weren't searched for, and may lie lower. Thresholds of attachment aren't checked against measurements."], "members": [{"member": "e⁻ + CClBr → CCl⁻ + Br", "ωB97M-V": 1.4, "PBE0-D3(BJ)": 1.41, "r²SCAN-D4": 1.35, "B2GP-PLYP-D3(BJ)": 1.36, "CCSD(T)": 1.42}, {"member": "e⁻ + CClBrI → CClI⁻ + Br", "ωB97M-V": 0.38, "PBE0-D3(BJ)": 0.53, "r²SCAN-D4": 0.4, "B2GP-PLYP-D3(BJ)": 0.45, "CCSD(T)": 0.34}, {"member": "e⁻ + CClBrI2 → CClI2⁻ + Br", "ωB97M-V": -0.11, "PBE0-D3(BJ)": -0.08, "r²SCAN-D4": -0.26, "B2GP-PLYP-D3(BJ)": -0.05, "CCSD(T)": -0.18}], "agreement": {"margin": 0.05, "all methods": {"on_each_member's_sign": {"agree": 2, "disagree": 0, "too_close_to_tell": 1}, "on_each_pair's_order": {"agree": 3, "disagree": 0}}, "PBE0-D3(BJ) against ωB97M-V": {"on_each_member's_sign": {"agree": 3, "disagree": 0}, "on_each_pair's_order": {"agree": 3, "disagree": 0}, "mean_difference": 0.0633, "mean_absolute_difference_as_percent_of_the_mean_size": 10.1, "mean_absolute_difference_in_changes_between_members_as_percent_of_their_mean_size": 9.3}, "r²SCAN-D4 against ωB97M-V": {"on_each_member's_sign": {"agree": 3, "disagree": 0}, "on_each_pair's_order": {"agree": 3, "disagree": 0}, "mean_difference": -0.06, "mean_absolute_difference_as_percent_of_the_mean_size": 11.6, "mean_absolute_difference_in_changes_between_members_as_percent_of_their_mean_size": 11.3}, "B2GP-PLYP-D3(BJ) against ωB97M-V": {"on_each_member's_sign": {"agree": 2, "disagree": 0, "too_close_to_tell": 1}, "on_each_pair's_order": {"agree": 3, "disagree": 0}, "mean_difference": 0.03, "mean_absolute_difference_as_percent_of_the_mean_size": 9.0, "mean_absolute_difference_in_changes_between_members_as_percent_of_their_mean_size": 7.3}, "CCSD(T) against ωB97M-V": {"on_each_member's_sign": {"agree": 3, "disagree": 0}, "on_each_pair's_order": {"agree": 3, "disagree": 0}, "mean_difference": -0.03, "mean_absolute_difference_as_percent_of_the_mean_size": 6.9, "mean_absolute_difference_in_changes_between_members_as_percent_of_their_mean_size": 6.0}}}]}